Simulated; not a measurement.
{"formula": "CoMo2S4", "space_group": "C2/c", "property": "electric field gradients and quadrupole couplings", "method": {"name": "r²SCAN", "program": "dft", "known_error": "In our tests on 74 crystals, none a known magnet or with a U, 83 quadrupole couplings lay typically 10% from the measured ones, but small ones can be far off, and in four salts with nearly degenerate d orbitals Fe's Mössbauer splittings were mostly 1.6 to 3 times too large."}, "notes": ["The gradients are for atoms at rest. Vzz is the tensor's principal value of largest size. A coupling is the size of eQVzz/h, for the isotope's tabulated quadrupole moment Q (Stone, IAEA, INDC(NDS)-0833, 2021). A site's number counts its element's sites in the structure's order.", "The gradients are those of the magnetic state, whose order, uneven filling of the orbitals or slight distortion can give a site a gradient or an asymmetry that the structure's symmetry forbids. Where it makes a site's atoms differ, the largest is given. An NQR line leaves out the hyperfine field of that order, which would split it.", "The remaining notes are on the crystal's structure and ground state.", "A measured crystal that otherwise matches it is reported with a distortion to a lower symmetry, which the calculated one lacks.", "r²SCAN's large moments can open a gap in a chalcogenide or pnictide of Fe, Co or Ni that is really a metal, as FeSe is, though a real gap may also be over twice as wide.", "r²SCAN can choose the wrong magnetic order, or give one to a crystal that really has none.", "r²SCAN puts the magnetic metals Cr, Fe and Co too low in energy beside many of their compounds, so this crystal's energy above the hull may be too high."], "caution": "Some of these results are doubtful; see the notes after them.", "structure": {"cell": {"a": 11.877, "b": 6.583, "c": 12.806, "beta": 115.98}, "sites": [["Co", "8f", 0.2395, 0.1257, 0.2466], ["Mo", "8f", 0.0912, 0.1528, 0.9928], ["Mo", "8f", 0.0993, 0.4014, 0.494], ["S", "8f", 0.0189, 0.1279, 0.1363], ["S", "8f", 0.0408, 0.3809, 0.6497], ["S", "8f", 0.2334, 0.131, 0.884], ["S", "8f", 0.2467, 0.38, 0.3935]], "relaxed_in": "r²SCAN", "starting_structure": "a measured one from the Crystallography Open Database"}, "values": {"sites": {"Co": {"Vzz_1e21_V_per_m2": 5.97, "asymmetry": 0.26, "Vzz_axis": "at 63° to its shortest bond (to S)", "isotope": "59Co", "quadrupole_coupling_size_MHz": 60.6, "highest_NQR_line_MHz": 12.9}, "Mo1": {"Vzz_1e21_V_per_m2": 2.48, "asymmetry": 0.43, "isotope": "95Mo", "quadrupole_coupling_size_MHz": 1.32, "highest_NQR_line_MHz": 0.383}, "Mo2": {"Vzz_1e21_V_per_m2": 1.9, "asymmetry": 0.95, "isotope": "95Mo", "quadrupole_coupling_size_MHz": 1.01, "highest_NQR_line_MHz": 0.27}, "S1": {"Vzz_1e21_V_per_m2": 3.49, "asymmetry": 0.55, "isotope": "33S", "quadrupole_coupling_size_MHz": 5.86, "highest_NQR_line_MHz": 3.08}, "S2": {"Vzz_1e21_V_per_m2": 3.15, "asymmetry": 0.82, "isotope": "33S", "quadrupole_coupling_size_MHz": 5.28, "highest_NQR_line_MHz": 2.92}, "S3": {"Vzz_1e21_V_per_m2": 2.61, "asymmetry": 0.77, "isotope": "33S", "quadrupole_coupling_size_MHz": 4.37, "highest_NQR_line_MHz": 2.4}, "S4": {"Vzz_1e21_V_per_m2": -0.99, "asymmetry": 0.83, "isotope": "33S", "quadrupole_coupling_size_MHz": 1.65, "highest_NQR_line_MHz": 0.918}}}, "ground_state": {"method": "r²SCAN", "program": "dft", "energy_above_hull_meV_per_atom": 75, "magnetic_order": "antiferromagnetic"}, "notes_on_the_results": {"notes": ["By Löwdin's projections, Co's d orbitals hold 7.62 electrons, and dxy + dx²−y² − (dxz + dyz)/2 − dz² is +0.26, with z along the axis of Vzz. These counts move charge from anions to cations, so they compare only between sites with like neighbours, and to about 0.03 electron. A positive imbalance makes Vzz more positive, but uneven p orbitals, which aren't counted, often outweigh it.", "Where the asymmetry is near 1, Vzz's sign and axis say little.", "The remaining notes are on the crystal's structure and ground state.", "The crystal's relaxation began in space group Cc with 28 atoms in the primitive cell, and ended within 0.03 Å of the higher symmetry of space group C2/c."]}, "run_times": {"this_property": ["r²SCAN single point with electric field gradients (28 atoms, 240 k-points, spin-polarised): 3.6 min on 16 vCPUs (AMD EPYC).", "r²SCAN single point (28 atoms, 240 k-points, spin-polarised): 2.9 min on 16 vCPUs (AMD EPYC).", "Together these used 1.7 vCPU-hours."]}}